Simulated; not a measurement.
{"formula": "Rb3LiTl4Br8", "space_group": "C2/m", "property": "Bader charges", "method": {"name": "r²SCAN+rVV10, with Bader's analysis of the density", "program": "our DFT code", "known_error": "In our tests on over 100 crystals, our DFT code's and VASP's mean charges of an element differed by 0.01 e in the median, and by about 0.3 e at most, in perchlorates, where our DFT code's match a calculation with all the electrons."}, "notes": ["A Bader charge is not an oxidation state: in a salt it's usually smaller, and in an alloy it also counts how the atoms share the space.", "Our own script averages the atoms' charges, and gives any maximum of the density on a bond between two like atoms of a non-metal or metalloid to those atoms.", "The values leave out spin–orbit coupling.", "The remaining notes are on the crystal's structure and ground state.", "Without spin–orbit coupling, the gap in r²SCAN+rVV10 of a halide of Tl or Pb is typically about 10% too narrow.", "With spin–orbit coupling a gap in r²SCAN+rVV10 is usually too narrow, so it needn't be nearer the real one than the gap without."], "values": {"mean_charges_e": {"Rb": 0.82, "Li": 0.94, "Tl": 0.67, "Br": -0.76}, "mean_basin_volumes_Å3": {"Rb": 28.0, "Li": 5.1, "Tl": 34.0, "Br": 43.5}}, "structure": {"cell": {"a": 16.104, "b": 9.3, "c": 9.34, "beta": 124.78}, "sites": [["Rb", "2a", 0, 0, 0], ["Rb", "4e", 0.25, 0.25, 0], ["Li", "2b", 0, 0.5, 0], ["Tl", "2c", 0, 0, 0.5], ["Tl", "2d", 0, 0.5, 0.5], ["Tl", "4f", 0.25, 0.25, 0.5], ["Br", "4i", 0.2548, 0, 0.7509], ["Br", "4i", 0.2521, 0, 0.2563], ["Br", "8j", 0.0021, 0.2757, 0.2303]], "relaxed_in": "r²SCAN+rVV10", "starting_structure": "a calculated one from the Alexandria database"}, "ground_state": {"method": "r²SCAN+rVV10", "program": "our DFT code", "energy_above_hull_meV_per_atom": 66, "magnetic_order": "none"}, "run_times": {"this_property": ["Our DFT code, r²SCAN+rVV10 single point with Bader charges (16 atoms, 4×4×4 k-mesh): 23 s on 16 vCPUs (Intel Xeon)."]}}